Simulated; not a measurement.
{"material": "bilayer AlO(OH)", "family": "bilayers of layered halides, oxides and other crystals", "design": {"layer": "AlO(OH)"}, "joint": "bilayer AlO(OH)", "method": "Two layers in vacuum, at 0 K, with their atoms and lattice relaxed in r²SCAN+rVV10 (PAW, 500 eV, and 700 eV for the lattice). They are also pressed up to 1.2 Å closer and relaxed again, and the lower minimum is kept. Stiffnesses are those between the layers' centres of mass, with each plane of atoms free to move as a whole, and that for shear is the mean of two directions. The parted layers keep the joint's lattice. Where a crystal has two unlike gaps that alternate, only one is calculated. Band gaps are found on a k-mesh, where any spin–orbit shift is r²SCAN's, and any shift to HSE06 is interpolated from a mesh that may be coarser. Energies and forces have no spin–orbit coupling or dipole correction. No other stacking, magnetic order or charge-density wave is sought.", "check_against_measurements": {"summary": "The gap was compared with those of 43 bulk crystals (Crystallography Open Database), 36 of them with halogens outermost. On the 40 that gave a value it was 0.02 Å too wide on average, and 0.11 Å off in a change between two of them, against 1.0 Å for predicting none. Only three had gaps under 2 Å, which came out about 0.16 Å too narrow, and without them the error is 0.09 Å against 0.46. All but one had at most 8 atoms in a layer's cell, as only half of the list does. The comparison leaves out hydroxides, which are unchecked, and five layers with pnictogens outermost that had been compared earlier, one of which was 1.1 Å wider than its bulk crystal. The stiffnesses were compared with 13 crystals' each, nearly all from a bulk crystal's elastic constants or vibrations, which needn't be a bilayer's. A change in the shear stiffness was off by a factor of 2.3, against 2.7 for predicting none, and one in the normal stiffness by a factor of 2.6, which is no better than predicting none. Without that same pnictogen the factors are 1.5 and 1.9. The work of separation is unchecked.", "properties": {"gap between the layers": {"bar": "met", "least_change_taken_as_resolved": "0.35 Å"}}, "failed": {"normal stiffness": "an error in a change of 0.96 in the logarithm, against a bar of 0.25 and 0.88 for predicting no change"}}, "start": "The layers began as they lie in a measured crystal, of space group 36 (the Crystallography Open Database's entry 9017380; Acta Chemica Scandinavica A 36, 303, 1982). Their gap began at 0.49 Å. Once relaxed, they were pressed 1.2 Å closer and relaxed again, which led to the same energy, within 0.002 J/m².", "spins": "The calculation has no spin polarisation.", "k_mesh": [19, 15], "values": {"normal_stiffness_GPa_per_nm": 243.3, "breathing_mode_per_cm": 84.6, "breathing_mode_share_of_rigid_motion": 0.99, "shear_stiffness_GPa_per_nm": 150.7, "shear_modes_per_cm": [31.9, 86.4], "gap_between_outermost_nuclei_angstrom": 0.522, "nearest_atoms": "H–O", "nearest_distance_angstrom": 1.65, "work_of_separation_J_per_m2": 0.936, "rigid_pull_angstrom_and_J_per_m2": [[-0.36, 0.3544], [-0.18, 0.071], [0.0, 0.0], [0.18, 0.0455], [0.36, 0.147], [0.54, 0.2684], [0.72, 0.3894], [0.9, 0.4999], [1.08, 0.5959]], "one_layer_as_it_lies_in_the_joint": {"method": "HSE06 without spin–orbit coupling", "band_gap_eV": 5.41}, "bilayer": {"method": "HSE06 without spin–orbit coupling", "band_gap_eV": 5.89}}, "structure_before_relaxing": {"lattice_angstrom": [[2.876, 0.0, 0.0], [0.0, 3.709, 0.0], [0.0, 0.0, 25.92]], "symbols": ["Al", "Al", "O", "O", "O", "O", "H", "H", "Al", "Al", "O", "O", "O", "O", "H", "H"], "positions_angstrom": [[1.438, 0.0, 9.085], [0.0, 1.854, 10.715], [0.0, 3.64, 10.391], [0.0, 3.651, 7.841], [1.438, 1.785, 9.409], [1.438, 1.797, 11.959], [0.0, 0.484, 7.087], [1.438, 2.338, 12.713], [0.0, 0.0, 15.205], [1.438, 1.854, 16.835], [1.438, 3.64, 16.511], [1.438, 3.651, 13.961], [0.0, 1.785, 15.529], [0.0, 1.797, 18.079], [1.438, 0.484, 13.207], [0.0, 2.338, 18.833]], "layer": [0, 0, 0, 0, 0, 0, 0, 0, 1, 1, 1, 1, 1, 1, 1, 1]}, "structure": {"lattice_angstrom": [[2.8663, 0.0, 0.0], [0.0, 3.6661, 0.0], [0.0, 0.0, 25.92]], "symbols": ["Al", "Al", "O", "O", "O", "O", "H", "H", "Al", "Al", "O", "O", "O", "O", "H", "H"], "positions_angstrom": [[1.433, -0.096, 9.114], [0.0, 1.739, 10.781], [0.0, 3.574, 10.442], [0.0, 3.573, 7.885], [1.433, 1.743, 9.455], [1.433, 1.723, 12.008], [0.0, 0.68, 7.313], [1.433, 2.434, 12.699], [0.0, -0.094, 15.139], [1.433, 1.737, 16.806], [1.433, 3.576, 16.465], [1.433, 3.556, 13.912], [0.0, 1.741, 15.478], [0.0, 1.74, 18.035], [1.433, 0.601, 13.221], [0.0, 2.513, 18.607]], "layer": [0, 0, 0, 0, 0, 0, 0, 0, 1, 1, 1, 1, 1, 1, 1, 1]}, "run_times": ["r²SCAN+rVV10 relaxation of the lattice in the DFT code, 2 runs (16 atoms): 310 to 714 s each on 16 vCPUs (AMD EPYC, Intel Xeon).", "r²SCAN+rVV10 relaxation, 3 runs (8 to 16 atoms): 22 to 110 s each on 16 vCPUs (AMD EPYC, Intel Xeon).", "r²SCAN+rVV10 single points, 12 runs (16 atoms): 28 to 309 s each on 16 vCPUs (AMD EPYC, Intel Xeon).", "r²SCAN+rVV10 band edges, 4 runs (8 to 16 atoms): 5 to 17 s each on 16 vCPUs (AMD EPYC).", "HSE06 band edges, 2 runs (8 to 16 atoms): 14 to 30 s each on 16 vCPUs (AMD EPYC)."]}